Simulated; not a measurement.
{"formula": "Ba2MnCrO6", "space_group": "C2/m", "property": "electric field gradients and quadrupole couplings", "method": {"name": "r²SCAN+U (U = 1.7 eV on Mn and 1 eV on Cr)", "program": "dft", "known_error": "In our tests on 74 crystals, none a known magnet or with a U, 83 quadrupole couplings lay typically 10% from the measured ones, but small ones can be far off, and in four salts with nearly degenerate d orbitals Fe's Mössbauer splittings were mostly 1.6 to 3 times too large."}, "notes": ["The gradients are for atoms at rest. Vzz is the tensor's principal value of largest size. A coupling is the size of eQVzz/h, for the isotope's tabulated quadrupole moment Q (Stone, IAEA, INDC(NDS)-0833, 2021). A site's number counts its element's sites in the structure's order.", "The gradients are those of the magnetic state, whose order, uneven filling of the orbitals or slight distortion can give a site a gradient or an asymmetry that the structure's symmetry forbids. Where it makes a site's atoms differ, the largest is given. An NQR line leaves out the hyperfine field of that order, which would split it.", "The remaining notes are on the crystal's structure and ground state.", "In our tests on oxides, the gap in r²SCAN with a U missed measured ones by 0.5 eV on average, and was about as often too wide as too narrow.", "r²SCAN+U can choose the wrong magnetic order, or give one to a crystal that really has none.", "With a U, an order of the d orbitals can distort a crystal far more than it really does."], "caution": "Some of these results are doubtful; see the notes after them.", "structure": {"cell": {"a": 9.979, "b": 5.701, "c": 4.827, "beta": 91.67}, "sites": [["Ba", "4i", 0.3322, 0, 0.245], ["Mn", "2a", 0, 0, 0], ["Cr", "2c", 0, 0, 0.5], ["O", "4i", 0.1502, 0, 0.7704], ["O", "8j", 0.0731, 0.224, 0.2583]], "relaxed_in": "r²SCAN+U (U = 1.7 eV on Mn and 1 eV on Cr)", "starting_structure": "a calculated one from the Alexandria database"}, "values": {"sites": {"Ba": {"Vzz_1e21_V_per_m2": 8.74, "asymmetry": 0.27, "isotope": "137Ba", "quadrupole_coupling_size_MHz": 49.9, "highest_NQR_line_MHz": 25.3}, "Mn": {"Vzz_1e21_V_per_m2": -3.4, "asymmetry": 0.09, "Vzz_axis": "at 23° to its shortest bond (to O)", "isotope": "55Mn", "quadrupole_coupling_size_MHz": 27.2, "highest_NQR_line_MHz": 8.13}, "Cr": {"Vzz_1e21_V_per_m2": -9.17, "asymmetry": 0.45, "isotope": "53Cr", "quadrupole_coupling_size_MHz": 33.3, "highest_NQR_line_MHz": 17.2}, "O1": {"Vzz_1e21_V_per_m2": -6.17, "asymmetry": 0.37, "isotope": "17O", "quadrupole_coupling_size_MHz": 3.82, "highest_NQR_line_MHz": 1.12}, "O2": {"Vzz_1e21_V_per_m2": -4.34, "asymmetry": 0.8, "isotope": "17O", "quadrupole_coupling_size_MHz": 2.68, "highest_NQR_line_MHz": 0.734}}}, "ground_state": {"method": "r²SCAN+U", "program": "dft", "energy_above_hull_meV_per_atom": 53, "magnetic_order": "ferrimagnetic", "kind_of_order_is_decided_in_this_method": false}, "notes_on_the_results": {"notes": ["By Löwdin's projections, Mn's d orbitals hold 5.07 electrons, and dxy + dx²−y² − (dxz + dyz)/2 − dz² is −0.05, with z along the axis of Vzz. These counts move charge from anions to cations, so they compare only between sites with like neighbours, and to about 0.03 electron. A positive imbalance makes Vzz more positive, but uneven p orbitals, which aren't counted, often outweigh it.", "Where the asymmetry is near 1, Vzz's sign and axis say little.", "The remaining notes are on the crystal's structure and ground state.", "The crystal's relaxation began in space group P-3m1 with 10 atoms in the primitive cell, and didn't keep that symmetry.", "The magnetic order is undecided, since the states that were compared may fill their orbitals differently.", "Against the structure on which the magnetic orders were first compared, the lowest one's relaxation strains the crystal by up to 1.8% and shifts atoms by up to 0.09 Å.", "The electrons with a U may settle in several states, and this is the lowest that a search found in this cell."]}, "run_times": {"this_property": ["r²SCAN+U single point with electric field gradients (20 atoms, 192 k-points, spin-polarised): 50 s on 16 vCPUs (AMD EPYC).", "r²SCAN+U single point (20 atoms, 192 k-points, spin-polarised): 58 s on 16 vCPUs (AMD EPYC).", "Together these used 29 vCPU-minutes."]}}